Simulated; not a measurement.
{"formula": "NaDyS2", "space_group": "R-3m", "property": "Bader charges", "method": {"name": "r²SCAN, with Bader's analysis of the density", "program": "our DFT code", "known_error": "In our tests on ten compounds of lanthanides with 4f in the core, our DFT code's charge on the lanthanide was 0.03 to 0.08 e higher than VASP's, and no other element's differed by more."}, "notes": ["A Bader charge is not an oxidation state: in a salt it's usually smaller, and in an alloy it also counts how the atoms share the space.", "Our own script averages the atoms' charges, and gives any maximum of the density on a bond between two like atoms of a non-metal or metalloid to those atoms.", "The remaining notes are on the crystal's structure and ground state.", "Dy is calculated as trivalent, with its 4f electrons held in the core, so their moment and levels are left out. Its PAW file is pslibrary's, regenerated with an added f projector that was set by agreement with VASP.", "The gap in r²SCAN is usually too narrow, but the 4f levels that are left out, above all Pr's and Tb's, can really lie inside a wide gap, and make the real one narrower still."], "caution": "The crystal's structure or ground state is in some doubt; see the notes after the results.", "structure": {"cell": {"a": 3.969, "c": 19.847}, "sites": [["Na", "3a", 0, 0, 0], ["Dy", "3b", 0, 0, 0.5], ["S", "6c", 0, 0, 0.2427]], "relaxed_in": "r²SCAN", "starting_structure": "a calculated one from the Materials Project"}, "values": {"mean_charges_e": {"Na": 0.87, "Dy": 1.96, "S": -1.42}, "mean_basin_volumes_Å3": {"Na": 9.3, "Dy": 15.5, "S": 32.7}}, "ground_state": {"method": "r²SCAN", "program": "our DFT code", "energy_above_hull_meV_per_atom": 0, "magnetic_order_without_4f_moments": "none"}, "notes_on_the_results": {"notes": ["The remaining notes are on the crystal's structure and ground state.", "Learned potentials relaxed some other structures of this formula and put them higher, and DFT didn't calculate them, so one may still be lower."]}, "run_times": {"this_property": ["Our DFT code, r²SCAN single point with Bader charges (4 atoms, 500 k-points): 5 s on 4 vCPUs (AMD EPYC)."]}}